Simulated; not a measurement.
{"formula": "V5Cr4Co", "space_group": "P4/mmm", "property": "electric field gradients and quadrupole couplings", "method": {"name": "r²SCAN", "program": "dft", "known_error": "In our tests on 74 crystals, none a known magnet or with a U, 83 quadrupole couplings lay typically 10% from the measured ones, but small ones can be far off, and in four salts with nearly degenerate d orbitals Fe's Mössbauer splittings were mostly 1.6 to 3 times too large."}, "notes": ["The gradients are for atoms at rest. Vzz is the tensor's principal value of largest size. A coupling is the size of eQVzz/h, for the isotope's tabulated quadrupole moment Q (Stone, IAEA, INDC(NDS)-0833, 2021). A site's number counts its element's sites in the structure's order.", "The gradients are those of the magnetic state, whose order, uneven filling of the orbitals or slight distortion can give a site a gradient or an asymmetry that the structure's symmetry forbids. Where it makes a site's atoms differ, the largest is given. An NQR line leaves out the hyperfine field of that order, which would split it.", "The remaining notes are on the crystal's structure and ground state.", "r²SCAN puts the magnetic metals Cr, Fe and Co too low in energy beside many of their compounds, so one that has been made can seem unstable, most of all where that element is among its competing phases.", "r²SCAN can give a metal moments that are too large, or that the real one lacks, and can choose the wrong order."], "caution": "Some of these results are doubtful; see the notes after them.", "values": {"sites": {"V1": {"Vzz_1e21_V_per_m2": 0.08, "asymmetry": 0.0, "Vzz_axis": "along c", "isotope": "51V", "quadrupole_coupling_size_MHz": 0.095, "highest_NQR_line_MHz": 0.02}, "V2": {"Vzz_1e21_V_per_m2": -0.04, "asymmetry": 0.0, "Vzz_axis": "along c", "isotope": "51V", "quadrupole_coupling_size_MHz": 0.055, "highest_NQR_line_MHz": 0.012}, "V3": {"Vzz_1e21_V_per_m2": 0.85, "asymmetry": 0.0, "Vzz_axis": "along c", "isotope": "51V", "quadrupole_coupling_size_MHz": 1.06, "highest_NQR_line_MHz": 0.228}, "Cr1": {"Vzz_1e21_V_per_m2": 0.12, "asymmetry": 0.0, "isotope": "53Cr", "quadrupole_coupling_size_MHz": 0.451, "highest_NQR_line_MHz": 0.225}, "Cr2": {"Vzz_1e21_V_per_m2": 0.57, "asymmetry": 0.0, "isotope": "53Cr", "quadrupole_coupling_size_MHz": 2.08, "highest_NQR_line_MHz": 1.04}, "Co": {"Vzz_1e21_V_per_m2": -1.9, "asymmetry": 0.0, "isotope": "59Co", "quadrupole_coupling_size_MHz": 19.3, "highest_NQR_line_MHz": 4.13}}}, "structure": {"cell": {"a": 2.928, "c": 14.56}, "sites": [["V", "1a", 0, 0, 0], ["V", "2g", 0, 0, 0.203], ["V", "2g", 0, 0, 0.401], ["Cr", "2h", 0.5, 0.5, 0.1013], ["Cr", "2h", 0.5, 0.5, 0.3037], ["Co", "1d", 0.5, 0.5, 0.5]], "relaxed_in": "r²SCAN", "starting_structure": "a calculated one from the Alexandria database"}, "ground_state": {"method": "r²SCAN", "program": "dft", "energy_above_hull_meV_per_atom": 47, "magnetic_order": "ferrimagnetic"}, "notes_on_the_results": {"notes": ["At V2, a coarser mesh of k-points changes the gradient by 16%.", "By Löwdin's projections, V1's d orbitals hold 3.94 electrons, and dxy + dx²−y² − (dxz + dyz)/2 − dz² is +0.01, with z along the axis of Vzz; V2's d orbitals hold 3.94 electrons, and dxy + dx²−y² − (dxz + dyz)/2 − dz² is +0.01, with z along the axis of Vzz; V3's d orbitals hold 3.95 electrons, and dxy + dx²−y² − (dxz + dyz)/2 − dz² is −0.02, with z along the axis of Vzz. These counts move charge from anions to cations, so they compare only between sites with like neighbours, and to about 0.03 electron. A positive imbalance makes Vzz more positive, but uneven p orbitals, which aren't counted, often outweigh it.", "At Cr1, Cr2 and Co, a coarser mesh of k-points may change the gradient by up to a quarter, or by 0.04 × 10²¹ V/m² where it is small."]}, "run_times": {"this_property": ["r²SCAN single point with electric field gradients, 2 runs (10 atoms, spin-polarised): 51 s (1,452 k-points) and 2.1 min (3,136 k-points) on 16 vCPUs (AMD EPYC).", "r²SCAN single point (10 atoms, 864 k-points, spin-polarised): 42 s on 16 vCPUs (AMD EPYC).", "Together these used 58 vCPU-minutes."]}}